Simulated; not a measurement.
{"formula": "Rh4Zn2GaSi", "space_group": "P4/mmm", "property": "electric field gradients and quadrupole couplings", "method": {"name": "r²SCAN", "program": "dft", "known_error": "In our tests on 74 crystals, 83 quadrupole couplings of various elements lay typically 10% from the measured ones, and within 25% four times in five, though small ones can be far off."}, "notes": ["The gradients are for atoms at rest. Vzz is the tensor's principal value of largest size. A coupling is the size of eQVzz/h, for the isotope's tabulated quadrupole moment Q (Stone, IAEA, INDC(NDS)-0833, 2021). A site's number counts its element's sites in the structure's order."], "caution": "Some of these results are doubtful; see the notes after them.", "structure": {"cell": {"a": 4.189, "c": 5.948}, "sites": [["Rh", "4i", 0, 0.5, 0.2422], ["Zn", "1a", 0, 0, 0], ["Zn", "1d", 0.5, 0.5, 0.5], ["Ga", "1b", 0, 0, 0.5], ["Si", "1c", 0.5, 0.5, 0]], "relaxed_in": "r²SCAN", "starting_structure": "a calculated one from the Open Quantum Materials Database"}, "values": {"sites": {"Rh": {"Vzz_1e21_V_per_m2": -1.02, "asymmetry": 0.79}, "Zn1": {"Vzz_1e21_V_per_m2": -0.85, "asymmetry": 0.0, "isotope": "67Zn", "quadrupole_coupling_size_MHz": 2.51, "highest_NQR_line_MHz": 0.753}, "Zn2": {"Vzz_1e21_V_per_m2": 0.93, "asymmetry": 0.0, "isotope": "67Zn", "quadrupole_coupling_size_MHz": 2.73, "highest_NQR_line_MHz": 0.82}, "Ga": {"Vzz_1e21_V_per_m2": -0.14, "asymmetry": 0.0, "Vzz_axis": "along c", "isotope": "69Ga", "quadrupole_coupling_size_MHz": 0.583, "highest_NQR_line_MHz": 0.292}, "Si": {"Vzz_1e21_V_per_m2": 0.09, "asymmetry": 0.0}}}, "ground_state": {"method": "r²SCAN", "program": "dft", "energy_above_hull_meV_per_atom": 0, "magnetic_order": "none"}, "notes_on_the_results": {"notes": ["By Löwdin's projections, Ga's p orbital along the axis of Vzz holds 0.84 electrons, and the two across it 0.85 each on average. These counts move charge from anions to cations, so they compare only between sites with like neighbours, and to about 0.03 electron. In our tests an imbalance of under 0.2 electron followed the gradient poorly.", "At Rh, Zn1, Zn2 and Si, a coarser mesh of k-points may change the gradient by up to a quarter, or by 0.04 × 10²¹ V/m² where it is small."]}, "run_times": {"this_property": ["r²SCAN single point with electric field gradients (8 atoms, 3,872 k-points): 19 s on 16 vCPUs (AMD EPYC).", "r²SCAN single point with electric field gradients (8 atoms, 1,694 k-points): 27 s on 4 vCPUs (AMD EPYC).", "r²SCAN single point (8 atoms, 810 k-points): 19 s on 4 vCPUs (AMD EPYC).", "Together these used 8.1 vCPU-minutes."]}}